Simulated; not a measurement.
{"formula": "BaTi2(P2O7)2", "space_group": "C2/c", "property": "electronic permittivity and Born charges", "method": {"name": "HSE06 perturbation theory, with the ions held, on the structure from r²SCAN+U (U = 1.4 eV on Ti), in its magnetic order", "program": "dft", "known_error": "In our tests of HSE06 on 15 magnetic insulators, beside four in which it gave no value or didn't finish, the electronic permittivity was typically 6% from the measured one, and no crystal's mean error was much over 10%, except in two compounds of Eu, whose values were 20 and 51% too high."}, "notes": ["The indices and the reflectance, at normal incidence, hold well below the gap and above the vibrations, and the polarisability is by Clausius and Mossotti's relation. A single permittivity is a mean over directions, and the single index and the reflectance follow from the mean electronic permittivity. The principal indices are listed lowest first, and the birefringence is their spread.", "Tensors have x along a and y in the plane of a and b, and a Born tensor is that of the atom at its site's listed position, with a row for each direction of the field. An element's sites are numbered in the structure's order.", "The structure's stability wasn't tested in HSE06.", "The remaining notes are on the crystal's structure and ground state.", "r²SCAN+U can choose the wrong magnetic order, or give one to a crystal that really has none.", "A U can give moments to a compound with one d electron that really has none, as it does the metal SrVO₃, and VO₂, whose ions really pair."], "caution": "The crystal's structure or ground state is in some doubt; see the notes after the results.", "values": {"electronic_permittivity": 2.86, "refractive_index": 1.69, "principal_refractive_indices": [1.67, 1.687, 1.713], "birefringence": 0.043, "reflectance_below_the_gap": 0.066, "electronic_polarisability_Å3_per_formula_unit": 24.9, "electronic_permittivity_tensor": [[2.9, 0, -0.04], [0, 2.79, 0], [-0.04, 0, 2.88]], "born_charges_e": [{"site": "Ba", "mean": 2.71, "tensor": [[2.9, -0.08, 0.12], [-0.08, 2.82, -0.15], [-0.07, -0.12, 2.42]]}, {"site": "Ti1", "mean": 4.12, "tensor": [[4.72, 0.16, -0.29], [0.03, 3.94, -0.3], [-0.56, 0.46, 3.71]]}, {"site": "Ti2", "mean": 3.81, "tensor": [[3.41, 0, -0.58], [0, 3.4, 0], [0.02, 0, 4.63]]}, {"site": "P1", "mean": 3.8, "tensor": [[3.47, 0.08, 0.22], [0.57, 3.93, -0.26], [-0.18, 0.34, 4.0]]}, {"site": "P2", "mean": 3.86, "tensor": [[4.35, 0.1, -0.2], [0.12, 3.12, -0.21], [0.14, -0.01, 4.1]]}, {"site": "O1", "mean": -1.87, "tensor": [[-1.37, -0.33, -0.03], [-0.36, -3.1, -0.14], [0.04, -0.21, -1.15]]}, {"site": "O2", "mean": -1.78, "tensor": [[-1.68, -0.29, 0.18], [-0.2, -1.99, 0.57], [0.28, 0.78, -1.67]]}, {"site": "O3", "mean": -1.87, "tensor": [[-1.04, -0.01, 0.15], [-0.04, -1.56, 0.93], [0.15, 0.81, -3.03]]}, {"site": "O4", "mean": -2.03, "tensor": [[-2.92, -0.19, 1.27], [-0.27, -1.18, 0.32], [1.18, 0.3, -1.99]]}, {"site": "O5", "mean": -1.86, "tensor": [[-1.67, -0.15, -0.67], [-0.18, -1.2, 0.14], [-0.73, 0.13, -2.72]]}, {"site": "O6", "mean": -1.75, "tensor": [[-2.52, -0.45, 0.26], [-0.36, -1.46, -0.1], [0.24, -0.06, -1.26]]}, {"site": "O7", "mean": -1.81, "tensor": [[-2.14, -0.74, -0.79], [-0.71, -1.63, -0.35], [-0.81, -0.48, -1.66]]}]}, "structure": {"cell": {"a": 10.691, "b": 10.623, "c": 9.864, "beta": 102.65}, "sites": [["Ba", "4c", 0.25, 0.25, 0], ["Ti", "4a", 0, 0, 0], ["Ti", "4e", 0, 0.4472, 0.25], ["P", "8f", 0.0578, 0.3128, 0.5596], ["P", "8f", 0.2211, 0.0445, 0.2979], ["O", "8f", 0.0187, 0.179, 0.5825], ["O", "8f", 0.0356, 0.403, 0.8929], ["O", "8f", 0.0687, 0.3365, 0.4114], ["O", "8f", 0.1471, 0.0174, 0.4091], ["O", "8f", 0.1366, 0.0811, 0.1594], ["O", "8f", 0.1839, 0.4389, 0.2056], ["O", "8f", 0.1963, 0.3287, 0.6605]], "relaxed_in": "r²SCAN+U (U = 1.4 eV on Ti)", "starting_structure": "a calculated one from the Materials Project"}, "ground_state": {"method": "r²SCAN+U", "program": "dft", "energy_above_hull_meV_per_atom": 8, "magnetic_order": "ferromagnetic", "kind_of_order_is_decided_in_this_method": false}, "notes_on_the_results": {"notes": ["The remaining notes are on the crystal's structure and ground state.", "The magnetic order is undecided, since the lowest states are too close to rank with confidence.", "The gap depends on the order: in r²SCAN+U and on the same k-points, another state, with a net moment of 1.0 μB per formula unit, has a gap that is 0.05 eV wider."]}, "run_times": {"this_property": ["HSE06 single point (42 atoms, 12 k-points, spin-polarised): 11 min on 16 vCPUs (AMD EPYC).", "HSE06 DFPT permittivity and Born charges with their ground state (42 atoms, 12 k-points, spin-polarised): 40 min on 32 vCPUs (AMD EPYC).", "Together these used 24 vCPU-hours."]}}